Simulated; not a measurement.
{"formula": "K2CaNiF6", "space_group": "Fm-3m", "property": "Bader charges", "method": {"name": "r²SCAN+U (U = 2.4 eV on Ni), with Bader's analysis of the density", "program": "our DFT code", "known_error": "In our tests on over 100 crystals, our DFT code's and VASP's mean charges of an element differed by 0.01 e in the median, and by about 0.3 e at most, in perchlorates, where our DFT code's match a calculation with all the electrons."}, "notes": ["A Bader charge is not an oxidation state: in a salt it's usually smaller, and in an alloy it also counts how the atoms share the space.", "Our own script averages the atoms' charges, and gives any maximum of the density on a bond between two like atoms of a non-metal or metalloid to those atoms.", "The remaining notes are on the crystal's structure and ground state.", "In our tests on five chlorides and bromides, the gap in r²SCAN with a U was up to 1.5 eV too narrow. We have tested no fluoride, whose gap may be several eV too narrow.", "r²SCAN+U can choose the wrong magnetic order, or give one to a crystal that really has none."], "caution": "The crystal's structure or ground state is in some doubt; see the notes after the results.", "structure": {"cell": {"a": 8.407}, "sites": [["K", "8c", 0.25, 0.25, 0.25], ["Ca", "4a", 0, 0, 0], ["Ni", "4b", 0.5, 0.5, 0.5], ["F", "24e", 0.262, 0, 0]], "relaxed_in": "r²SCAN+U (U = 2.4 eV on Ni)", "starting_structure": "a calculated one from the Alexandria database"}, "values": {"mean_charges_e": {"K": 0.9, "Ca": 1.65, "Ni": 1.49, "F": -0.82}, "mean_basin_volumes_Å3": {"K": 19.4, "Ca": 11.0, "Ni": 8.5, "F": 15.0}}, "ground_state": {"method": "r²SCAN+U", "program": "our DFT code", "energy_above_hull_meV_per_atom": 21, "magnetic_order": "antiferromagnetic", "kind_of_order_is_decided_in_this_method": false}, "notes_on_the_results": {"notes": ["The remaining notes are on the crystal's structure and ground state.", "The magnetic order is undecided, since the lowest states are too close to rank with confidence.", "The gap depends on the order: in r²SCAN+U and on the same k-points, another state, with a net moment of 2.0 μB per formula unit, has a gap that is 0.11 eV narrower."]}, "run_times": {"this_property": ["Our DFT code, r²SCAN+U single point with Bader charges (20 atoms, 256 k-points, spin-polarised): 45 s on 16 vCPUs (Intel Xeon)."]}}